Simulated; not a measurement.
{"formula": "In2Te2S", "space_group": "Imm2", "property": "band gap", "method": {"name": "HSE06, without phonons or spin–orbit coupling, but for the values that name the coupling", "program": "dft", "known_error": "In our tests on 150 semiconductors to which it gave 1 to 4 eV, HSE06 missed the measured gap by 0.3 eV on average, and was up to about 1 eV too narrow in ionic ones."}, "notes": ["The change that spin–orbit coupling makes to the gap is from HSE06 made self-consistent with it.", "In our tests on 16 gaps under 4 eV, HSE06 with the coupling was 0.2 eV narrower than measured on average, and it can be 1 eV narrower in an ionic crystal."], "values": {"band_gap_eV": 1.82, "gap_type": "direct", "valence_top_at": "Γ", "conduction_bottom_at": "Γ", "least_direct_gap_eV": 1.82, "band_gap_with_spin_orbit_eV": 1.63, "least_direct_gap_with_spin_orbit_eV": 1.63}, "structure": {"cell": {"a": 4.36, "b": 12.726, "c": 5.894}, "sites": [["In", "4d", 0, 0.1507, 0], ["Te", "4d", 0, 0.3533, 0.1907], ["S", "2a", 0, 0, 0.2503]], "relaxed_in": "r²SCAN+rVV10", "starting_structure": "a calculated one, made by putting other elements into a structure from the Materials Project or the Crystallography Open Database and relaxing it with the learned potential PET-OMat"}, "ground_state": {"method": "r²SCAN+rVV10", "program": "dft", "energy_above_hull_meV_per_atom": 42, "band_gap_eV": 1.46, "band_gap_with_spin_orbit_eV": 1.28, "magnetic_order": "none"}, "run_times": {"this_property": ["HSE06 single point with band energies (5 atoms, 135 k-points, bands at 6 k-points): 54 s on 16 vCPUs (AMD EPYC).", "HSE06 single point (5 atoms, 32 k-points): 9 s on 16 vCPUs (AMD EPYC).", "HSE06+SOC single point (5 atoms, 32 k-points): 41 s on 16 vCPUs (AMD EPYC).", "Together these used 28 vCPU-minutes."]}}